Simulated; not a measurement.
{"what": "The passage of one Ga atom through monolayer GaSe with no defect.", "series": ["Metals through monolayer GaSe with no defect (the metal changes)", "Ga through openings in monolayer GaSe (the opening changes)", "Ga through sheets with no defect (the sheet changes)"], "method": "Plane-wave PAW DFT in our DFT code, with a smooth cutoff about 450 eV, Gaussian smearing of 0.01 eV, a dipole correction and a search for lower electronic states at each minimum and top. Structures, and every value that names no other method, are from r²SCAN+rVV10 on Γ alone, at its own lattice constant. The values of HSE06+rVV10, rev-vdW-DF2, RPBE are single points at those structures, and not their own minima or saddles. HSE06's rVV10 has our DFT code's own fitted damping. RPBE has no dispersion. Each value under energies includes the change that r²SCAN+rVV10 gave on a Γ-centred 3×3 k-mesh. The periodic cell is neutral, with one guest, and the sheet free-standing, with no substrate, metal film or field. Energies are static, with no zero-point or thermal terms, and with collinear spin and no spin–orbit coupling.", "search": "The learned potential PET-MAD-S 1.6 proposed the structures: it dropped the atom on up to ten spots of each face (or of one, where they're alike) and put it at 16 random places in the sheet, all within 2.8 Å of the cell's middle, and relaxed 2 ways through, of which 1 had its minima relaxed in DFT. The minima and tops given here were then relaxed in r²SCAN+rVV10, with every atom free and the cell fixed, the tops by a climbing elastic band. The atom was also dropped on any of the usual sites that those lacked in r²SCAN+rVV10 itself. The path is the lowest over all those hops, which may be joined through copies by symmetry. Hops that looked far lower than the highest weren't climbed. No path was tried on which the atom stays behind in place of one of the sheet's, so a lower route may exist. The landings and the path were chosen on the coarser k-mesh. In choosing the deepest minimum, one more within 0.15 eV of the lowest was also compared on the finer one.", "lab_check": "The barriers are unchecked, as we found no measured one for a metal's passage through a known opening. Against related measurements, mostly on supported sheets or bulk crystals, r²SCAN+rVV10 missed two of our marks. Taking a top under the free atom's energy plus 0.3 eV as passable, it gave 4 of 5 reported outcomes (3 of them inferred with DFT's help), but not the only one that was blocked, Au at bilayer silica. For K on graphene it gave a binding 46% (0.46 eV) stronger, and a height just over 7% lower, than those on graphite, against marks of 25% and 7%. It met our marks on 6 bond lengths in graphene's holes (1.2% off on average; 4 are EXAFS fits of N-doped carbon powders) and on adatoms' sites and magnetism (5 of 6 right, but not Co's site).", "known_errors": "The search can miss a lower path or minimum. A second one, with other random starts and twice the effort, moved 5 of 58 random cases' barriers by over 0.1 eV: one down by 0.4 eV (53%), and four up by 8 to 14%. Another learned potential led DFT to a barrier over 0.1 eV lower in 2 of 27 (by 4 to 5%), and to such a deeper minimum in 1 of 28 (by 7% of its binding). Cells about twice as large moved 10 barriers by 0.05 eV on average (1.5% of their mean, but 45% of the smallest), and their binding energies by up to 7%, though the cases that depend most on the k-mesh weren't among them. In 4 cases VASP, on the same structures, differed by up to 0.02 eV in the barrier (at most 8%) and up to 0.13 eV in the binding energy (29% of that one).", "definitions": "A minimum counts if the guest has pulled none of the sheet's atoms from its place, or else only where no other was found. A landing is the lowest such one that an atom dropped from that side relaxed into, which can lie within the sheet, or at which the proposed paths stopped at over 2.9 Å from the middle on that side, if the way from there has the same top. A barrier is the path's top over that landing, so it leaves out the energy to get away again afterwards. The binding energy is the free atom's and the empty sheet's, less that of the deepest minimum that counts, which needn't lie on the path. A height is over the sheet's middle plane, as that lies about the atom. The solid metal is α-Ga. An atom is out of its place if it has lost over half of its bonds or, except at a landing, if the guest has taken its site. Such exchanges weren't searched for, and can lie much deeper.", "doubts": ["Some of these results are doubtful; see the notes after them."], "empty_sheet": {"cell": "Ga32Se32", "unstrained_lattice_constant_A": 3.751, "faces_are_alike": true, "widest_straight_channel_radius_to_the_nuclei_A": 2.17, "cell_moment_muB": {"r²SCAN+rVV10": 0.0, "HSE06+rVV10": 0.0, "rev-vdW-DF2": 0.0, "RPBE": 0.0}, "highest_filled_and_lowest_empty_level_from_the_upper_vacuum_eV": {"r²SCAN+rVV10": [-6.15, -3.47], "HSE06+rVV10": [-6.45, -3.37]}}, "free_atom_moment_muB": {"r²SCAN+rVV10": 1.0, "HSE06+rVV10": 1.0, "rev-vdW-DF2": 1.0, "RPBE": 1.0}, "energies": {"barrier_from_above_eV": {"r²SCAN+rVV10": 1.47, "HSE06+rVV10": 1.52, "rev-vdW-DF2": 1.59, "RPBE": 1.6}, "binding_energy_eV": {"r²SCAN+rVV10": 0.78, "HSE06+rVV10": 0.81, "rev-vdW-DF2": 0.95, "RPBE": 0.48}, "top_over_the_free_atom_eV": {"r²SCAN+rVV10": 0.69, "HSE06+rVV10": 0.71, "rev-vdW-DF2": 0.64, "RPBE": 1.12}, "deepest_minimum_over_the_solid_metal_eV": {"r²SCAN+rVV10": 2.25}, "top_over_the_solid_metal_eV": {"r²SCAN+rVV10": 3.72}}, "agreement": {"barrier_from_above": "The 4 functionals span 0.13 eV (9% of r²SCAN+rVV10's value), and agree on the sign.", "binding_energy": "The 4 functionals span 0.47 eV (60% of r²SCAN+rVV10's value), and agree on the sign.", "top_over_the_free_atom": "The 4 functionals span 0.48 eV (70% of r²SCAN+rVV10's value), and agree on the sign."}, "rates": {"about": "log₁₀ of the passages a second of an atom at the upper landing, by Arrhenius's law with an assumed, and not calculated, attempt frequency of 10¹³ per second. It leaves out getting away on the far side, and the atom's leaving by easier ways.", "at_100_C": {"r²SCAN+rVV10": -6.9, "HSE06+rVV10": -7.5, "rev-vdW-DF2": -8.5, "RPBE": -8.6, "spread_in_decades": 1.8}, "at_400_C": {"r²SCAN+rVV10": 2.0, "HSE06+rVV10": 1.6, "rev-vdW-DF2": 1.1, "RPBE": 1.0, "spread_in_decades": 1.0}}, "landing_from_above": {"height_A": 4.38, "nearest_neighbours_A": {"Se": [2.86, 2.86, 3.05]}, "guest_hirshfeld_moment_muB": 0.28, "guest_bader_charge_e": 0.45, "largest_move_of_a_sheet_atom_A": 0.19, "cell_moment_muB": {"r²SCAN+rVV10": 1.0, "HSE06+rVV10": 1.0, "rev-vdW-DF2": 1.0, "RPBE": 1.0}, "highest_filled_and_lowest_empty_level_from_the_upper_vacuum_eV": {"r²SCAN+rVV10": [-3.82, -3.43], "HSE06+rVV10": [-3.82, -3.29]}}, "top_of_the_path": {"height_A": 2.94, "nearest_neighbours_A": {"Se": [2.31], "Ga": [2.47]}, "guest_hirshfeld_moment_muB": 0.34, "guest_bader_charge_e": 0.41, "sheet_bonds_opened": ["Ga–Se from 2.46 to 4.18 Å", "Ga–Se from 2.46 to 3.29 Å"], "largest_move_of_a_sheet_atom_A": 1.71, "cell_moment_muB": {"r²SCAN+rVV10": 1.0, "HSE06+rVV10": 1.0, "rev-vdW-DF2": 1.0, "RPBE": 1.0}, "highest_filled_and_lowest_empty_level_from_the_upper_vacuum_eV": {"r²SCAN+rVV10": [-5.02, -4.34], "HSE06+rVV10": [-5.14, -4.23]}, "energy_of_bending_the_sheet_alone_eV": 3.82}, "path": {"about": "From above to below, in r²SCAN+rVV10, without the finer mesh. Energies count from the landing from above, and the images' include the smearing's entropy.", "steps": [{"minimum_eV": 0.0, "height_A": 4.38, "nearest_neighbours_A": {"Se": [2.86, 2.86, 3.05]}}, {"hop": "climbed", "top_eV": 0.07, "images_height_A": [4.38, 4.46, 4.48, 4.47, 4.44, 4.39], "images_eV": [0.0, 0.02, 0.07, 0.03, 0.01, 0.01], "images_cell_moment_muB": [1.0, 1.0, 1.0, 1.0, 1.0, 1.0]}, {"minimum_eV": 0.01, "height_A": 4.39, "nearest_neighbours_A": {"Se": [2.89, 2.91, 2.93]}}, {"hop": "climbed", "top_eV": 1.35, "images_height_A": [4.39, 4.47, 4.29, 3.9, 3.27, 2.94, 2.5, 1.98], "images_eV": [0.01, 0.01, 0.19, 0.59, 1.01, 1.35, 0.8, 0.52], "images_cell_moment_muB": [1.0, 1.0, 1.0, 1.0, 1.0, 1.0, 1.0, 1.0]}, {"minimum_eV": 0.52, "height_A": 1.98, "nearest_neighbours_A": {"Se": [2.25], "Ga": [2.43, 2.44]}}, {"hop": "climbed", "top_eV": 1.17, "images_height_A": [1.99, 1.21, 0.79, 0.54, -0.03, -0.64, -1.05, -1.32, -1.99], "images_eV": [0.52, 0.92, 0.85, 0.67, 0.98, 0.66, 1.17, 0.74, 0.52], "images_cell_moment_muB": [1.0, 1.0, 1.0, 1.0, 1.0, 1.0, 1.0, 1.0, 1.0], "its_dips_relaxed": [{"minimum_eV": 0.66, "height_A": 0.67, "nearest_neighbours_A": {"Se": [2.49, 2.72], "Ga": [2.56, 2.67, 2.71]}}, {"minimum_eV": 0.66, "height_A": -0.64, "nearest_neighbours_A": {"Se": [2.5], "Ga": [2.57, 2.67, 2.71]}}]}, {"minimum_eV": 0.52, "height_A": -1.99, "nearest_neighbours_A": {"Se": [2.25], "Ga": [2.44, 2.44]}}, {"hop": "climbed", "top_eV": 1.35, "images_height_A": [-1.98, -2.47, -2.96, -3.26, -3.95, -4.23, -4.42, -4.39], "images_eV": [0.52, 0.76, 1.35, 1.03, 0.57, 0.44, 0.01, 0.01], "images_cell_moment_muB": [1.0, 1.0, 1.0, 1.0, 1.0, 1.0, 1.0, 1.0]}, {"minimum_eV": 0.01, "height_A": -4.39, "nearest_neighbours_A": {"Se": [2.89, 2.91, 2.93]}}, {"hop": "climbed", "top_eV": 0.07, "images_height_A": [-4.39, -4.46, -4.48, -4.47, -4.43, -4.38], "images_eV": [0.01, 0.02, 0.07, 0.03, 0.01, 0.0], "images_cell_moment_muB": [1.0, 1.0, 1.0, 1.0, 1.0, 1.0]}, {"minimum_eV": 0.0, "height_A": -4.38, "nearest_neighbours_A": {"Se": [2.86, 2.86, 3.05]}}]}, "structures": {"about": "Cartesian positions in Å, from r²SCAN+rVV10, of the guest and of 24 of the sheet's atoms about its way.", "cell": [[15.003, 0.0, 0.0], [-7.501, 12.993, 0.0], [0.0, 0.0, 19.0]], "empty": ["Ga 0.00 2.17 1.22", "Ga 0.00 2.17 -1.22", "Se 1.88 1.08 2.37", "Se 1.88 1.08 -2.37", "Se 0.00 4.33 2.37", "Se 0.00 4.33 -2.37", "Ga 1.88 -1.08 1.22", "Ga 1.88 -1.08 -1.22", "Se 3.75 -2.17 2.37", "Se 3.75 -2.17 -2.37", "Ga 3.75 2.17 1.22", "Ga 3.75 2.17 -1.22", "Se -3.75 -2.17 2.37", "Se -3.75 -2.17 -2.37", "Ga -3.75 2.17 1.22", "Ga -3.75 2.17 -1.22", "Se -1.88 1.08 2.37", "Se -1.88 1.08 -2.37", "Ga 0.00 -4.33 1.22", "Ga 0.00 -4.33 -1.22", "Ga -1.88 -1.08 1.22", "Ga -1.88 -1.08 -1.22", "Se 0.00 -2.17 2.37", "Se 0.00 -2.17 -2.37"], "landing_from_above": ["Ga 1.87 -2.89 4.39", "Ga 0.00 2.17 1.21", "Ga 0.00 2.16 -1.22", "Se 1.88 1.09 2.38", "Se 1.88 1.08 -2.39", "Se 0.00 4.33 2.38", "Se 0.00 4.32 -2.37", "Ga 1.88 -1.04 1.19", "Ga 1.88 -1.08 -1.24", "Se 3.74 -2.16 2.35", "Se 3.75 -2.20 -2.35", "Ga 3.75 2.17 1.21", "Ga 3.75 2.16 -1.22", "Se -3.76 -2.16 2.39", "Se -3.76 -2.17 -2.37", "Ga -3.76 2.20 1.20", "Ga -3.75 2.18 -1.23", "Se -1.89 1.11 2.37", "Se -1.87 1.07 -2.38", "Ga 0.02 -4.36 1.23", "Ga 0.03 -4.38 -1.21", "Ga -1.92 -1.04 1.22", "Ga -1.88 -1.09 -1.22", "Se 0.01 -2.16 2.35", "Se 0.00 -2.20 -2.35"], "top_of_the_path": ["Ga 0.27 -1.07 3.05", "Ga 0.08 2.20 1.17", "Ga 0.04 2.19 -1.26", "Se 2.07 1.29 2.24", "Se 1.91 1.15 -2.46", "Se 0.01 4.35 2.33", "Se 0.00 4.36 -2.40", "Ga 1.84 -0.90 1.16", "Ga 1.91 -1.00 -1.26", "Se 3.68 -2.09 2.34", "Se 3.74 -2.16 -2.41", "Ga 3.89 2.29 1.03", "Ga 3.83 2.24 -1.38", "Se -3.82 -2.17 2.33", "Se -3.75 -2.18 -2.39", "Ga -3.69 2.10 1.20", "Ga -3.70 2.16 -1.24", "Se -1.71 0.99 2.42", "Se -1.83 1.09 -2.41", "Ga -0.10 -4.29 1.60", "Ga -0.01 -4.20 -0.90", "Ga -1.90 -1.16 1.19", "Ga -1.86 -1.08 -1.26", "Se -0.76 -3.06 3.61", "Se 0.03 -2.18 -2.32"]}, "notes_on_the_results": {"doubts": ["The finer k-mesh moved r²SCAN+rVV10's binding energy from 0.90 to 0.78 eV, so it probably depends on the cell's size too."]}, "run_times": ["relaxation with r²SCAN+rVV10 in our DFT code (4 atoms): 10 s on 8 vCPUs (AMD EPYC).", "starting structures, relaxed by the learned potential PET-MAD-S 1.6 (64 atoms): 26 s on 4 vCPUs (AMD EPYC).", "r²SCAN+rVV10 relaxations in our DFT code, with searches for lower electronic states, 10 runs (64 to 65 atoms): 45 to 537 s each on 16 vCPUs (AMD EPYC, Intel Xeon).", "a search for resting places and paths, by the learned potential PET-MAD-S 1.6 (65 atoms): 476 s on 8 vCPUs (AMD EPYC).", "r²SCAN+rVV10 climbing elastic band in our DFT code, with a search for lower electronic states at its top, 6 runs (65 atoms): 871 to 2,772 s each on 16 vCPUs (AMD EPYC, Intel Xeon).", "single points in our DFT code, with searches for lower electronic states, by r²SCAN+rVV10, rev-vdW-DF2, RPBE, 5 runs (1 to 65 atoms): 250 to 601 s each on 16 vCPUs (AMD EPYC, AMD EPYC 9755).", "HSE06+rVV10 single point in our DFT code, started from r²SCAN+rVV10's, with searches for lower electronic states, 2 runs (65 atoms): 26 to 41 s each on one H100.", "single points in our DFT code, with searches for lower electronic states, by r²SCAN+rVV10 (64 atoms): 318 s on 16 vCPUs (Intel Xeon).", "HSE06+rVV10 single point in our DFT code, started from r²SCAN+rVV10's, with searches for lower electronic states, 2 runs (1 to 64 atoms): 24 to 32 s each on one H200.", "r²SCAN+rVV10 relaxation of the solid metal in our DFT code (4 atoms): 25 s on 8 vCPUs (AMD EPYC)."]}